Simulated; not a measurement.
{"formula": "K2Hf2O5", "space_group": "Pnna", "property": "infrared spectrum", "method": {"name": "r²SCAN, from the harmonic vibrations at Γ and the Born charges", "program": "dft", "known_error": "In our tests of r²SCAN on 200 measured infrared and Raman lines of 41 crystals, half of the frequencies were within 1.6% and nine in ten within 7%, soft ones worst, but no intensity was compared with a measurement."}, "notes": ["By symmetry, the optical modes are 12Ag + 13B1g + 15B2g + 14B3g, seen in Raman spectra alone; 12B1u + 14B2u + 13B3u, seen in infrared spectra alone; and 12Au, seen in neither.", "Only a few kinds of bond are examined in naming a mode's motion, so it may also stretch others.", "The lines are at their harmonic, transverse frequencies. Stability away from Γ wasn't calculated. Intensities are areas, averaged over directions and for a mole of the formula as it's written. A relative one has the largest as 100, and is null where symmetry forbids the line. Brackets give the direction of the field that is absorbed. Only the main shares of the kinetic energy are given.", "The values leave out spin–orbit coupling.", "The remaining notes are on the crystal's structure and ground state.", "The gap in r²SCAN is typically 20 to 30% too narrow, by our tests."], "caution": "Some of these results are doubtful; see the notes after them.", "values": {"infrared_active_lines": 39, "strongest_line_cm-1": 588, "its_intensity_km_per_mol": 923, "total_intensity_km_per_mol": 7554, "highest_polar_longitudinal_frequency_cm-1": 773, "lines": [{"frequency_cm-1": 41, "symmetry": "B2u (∥ b)", "relative_intensity": 0, "raman_active": false, "kinetic_energy": "Hf 50%, K 39%"}, {"frequency_cm-1": 55, "symmetry": "B2g", "relative_intensity": null, "raman_active": true, "kinetic_energy": "K 52%, Hf 35%"}, {"frequency_cm-1": 59, "symmetry": "B1u (∥ c)", "relative_intensity": 6, "raman_active": false, "kinetic_energy": "K 91%"}, {"frequency_cm-1": 63, "symmetry": "B2u (∥ b)", "relative_intensity": 0, "raman_active": false, "kinetic_energy": "K 95%"}, {"frequency_cm-1": 70, "symmetry": "B2g", "relative_intensity": null, "raman_active": true, "kinetic_energy": "K 42%, Hf 42%, O 15%"}, {"frequency_cm-1": 70, "symmetry": "B3u (∥ a)", "relative_intensity": 5, "raman_active": false, "kinetic_energy": "K 71%, Hf 16%"}, {"frequency_cm-1": 76, "symmetry": "Au", "relative_intensity": null, "raman_active": false, "kinetic_energy": "Hf 76%"}, {"frequency_cm-1": 77, "symmetry": "B1g", "relative_intensity": null, "raman_active": true, "kinetic_energy": "K 99%"}, {"frequency_cm-1": 77, "symmetry": "B3g", "relative_intensity": null, "raman_active": true, "kinetic_energy": "Hf 81%"}, {"frequency_cm-1": 83, "symmetry": "Ag", "relative_intensity": null, "raman_active": true, "kinetic_energy": "K 98%"}, {"frequency_cm-1": 87, "symmetry": "B2u (∥ b)", "relative_intensity": 0, "raman_active": false, "kinetic_energy": "Hf 49%, K 49%"}, {"frequency_cm-1": 96, "symmetry": "B1g", "relative_intensity": null, "raman_active": true, "kinetic_energy": "K 96%"}, {"frequency_cm-1": 97, "symmetry": "B2g", "relative_intensity": null, "raman_active": true, "kinetic_energy": "Hf 84%"}, {"frequency_cm-1": 97, "symmetry": "B3u (∥ a)", "relative_intensity": 0, "raman_active": false, "kinetic_energy": "K 72%, Hf 25%"}, {"frequency_cm-1": 97, "symmetry": "B2u (∥ b)", "relative_intensity": 2, "raman_active": false, "kinetic_energy": "Hf 80%"}, {"frequency_cm-1": 98, "symmetry": "B3g", "relative_intensity": null, "raman_active": true, "kinetic_energy": "Hf 67%, K 21%"}, {"frequency_cm-1": 102, "symmetry": "B1u (∥ c)", "relative_intensity": 0, "raman_active": false, "kinetic_energy": "Hf 85%"}, {"frequency_cm-1": 103, "symmetry": "Au", "relative_intensity": null, "raman_active": false, "kinetic_energy": "K 90%"}, {"frequency_cm-1": 107, "symmetry": "B3g", "relative_intensity": null, "raman_active": true, "kinetic_energy": "K 88%"}, {"frequency_cm-1": 114, "symmetry": "Ag", "relative_intensity": null, "raman_active": true, "kinetic_energy": "K 50%, Hf 43%"}, {"frequency_cm-1": 124, "symmetry": "Ag", "relative_intensity": null, "raman_active": true, "kinetic_energy": "K 73%, Hf 26%"}, {"frequency_cm-1": 125, "symmetry": "B1g", "relative_intensity": null, "raman_active": true, "kinetic_energy": "Hf 89%"}, {"frequency_cm-1": 131, "symmetry": "B3u (∥ a)", "relative_intensity": 0, "raman_active": false, "kinetic_energy": "Hf 61%, K 34%"}, {"frequency_cm-1": 147, "symmetry": "B3g", "relative_intensity": null, "raman_active": true, "kinetic_energy": "K 62%, O 36%"}, {"frequency_cm-1": 147, "symmetry": "B2g", "relative_intensity": null, "raman_active": true, "kinetic_energy": "Hf 74%, O 16%"}, {"frequency_cm-1": 148, "symmetry": "B3u (∥ a)", "relative_intensity": 1, "raman_active": false, "kinetic_energy": "Hf 71%, O 19%"}, {"frequency_cm-1": 150, "symmetry": "Au", "relative_intensity": null, "raman_active": false, "kinetic_energy": "K 68%, Hf 26%"}, {"frequency_cm-1": 152, "symmetry": "B2g", "relative_intensity": null, "raman_active": true, "kinetic_energy": "K 72%, Hf 25%"}, {"frequency_cm-1": 156, "symmetry": "B1u (∥ c)", "relative_intensity": 6, "raman_active": false, "kinetic_energy": "K 93%"}, {"frequency_cm-1": 163, "symmetry": "B2g", "relative_intensity": null, "raman_active": true, "kinetic_energy": "K 64%, O 25%"}, {"frequency_cm-1": 164, "symmetry": "B3u (∥ a)", "relative_intensity": 3, "raman_active": false, "kinetic_energy": "K 68%, O 21%"}, {"frequency_cm-1": 165, "symmetry": "B3g", "relative_intensity": null, "raman_active": true, "kinetic_energy": "K 60%, Hf 29%"}, {"frequency_cm-1": 167, "symmetry": "Au", "relative_intensity": null, "raman_active": false, "kinetic_energy": "Hf 58%, K 36%"}, {"frequency_cm-1": 177, "symmetry": "Ag", "relative_intensity": null, "raman_active": true, "kinetic_energy": "Hf 75%, O 22%"}, {"frequency_cm-1": 179, "symmetry": "B1g", "relative_intensity": null, "raman_active": true, "kinetic_energy": "Hf 70%, O 27%"}, {"frequency_cm-1": 187, "symmetry": "B1g", "relative_intensity": null, "raman_active": true, "kinetic_energy": "Hf 82%"}, {"frequency_cm-1": 191, "symmetry": "B2u (∥ b)", "relative_intensity": 0, "raman_active": false, "kinetic_energy": "O 65%, K 30%"}, {"frequency_cm-1": 196, "symmetry": "Au", "relative_intensity": null, "raman_active": false, "kinetic_energy": "K 75%, Hf 23%"}, {"frequency_cm-1": 197, "symmetry": "B1u (∥ c)", "relative_intensity": 13, "raman_active": false, "kinetic_energy": "K 55%, O 27%, Hf 18%"}, {"frequency_cm-1": 201, "symmetry": "B3g", "relative_intensity": null, "raman_active": true, "kinetic_energy": "Hf 72%, K 15%"}, {"frequency_cm-1": 204, "symmetry": "Au", "relative_intensity": null, "raman_active": false, "kinetic_energy": "O 56%, Hf 36%"}, {"frequency_cm-1": 204, "symmetry": "B2u (∥ b)", "relative_intensity": 14, "raman_active": false, "kinetic_energy": "K 50%, O 40%"}, {"frequency_cm-1": 209, "symmetry": "B2g", "relative_intensity": null, "raman_active": true, "kinetic_energy": "O 50%, K 34%, Hf 16%"}, {"frequency_cm-1": 212, "symmetry": "Ag", "relative_intensity": null, "raman_active": true, "kinetic_energy": "Hf 59%, K 32%"}, {"frequency_cm-1": 215, "symmetry": "B1g", "relative_intensity": null, "raman_active": true, "kinetic_energy": "K 85%"}, {"frequency_cm-1": 221, "symmetry": "B3u (∥ a)", "relative_intensity": 72, "raman_active": false, "kinetic_energy": "O 71%, Hf 21%"}, {"frequency_cm-1": 224, "symmetry": "B1u (∥ c)", "relative_intensity": 0, "raman_active": false, "kinetic_energy": "Hf 72%, K 19%"}, {"frequency_cm-1": 226, "symmetry": "Ag", "relative_intensity": null, "raman_active": true, "kinetic_energy": "Hf 50%, K 33%, O 17%"}, {"frequency_cm-1": 236, "symmetry": "B2u (∥ b)", "relative_intensity": 2, "raman_active": false, "kinetic_energy": "O 92%", "motion": "stretches Hf–O"}, {"frequency_cm-1": 237, "symmetry": "B3g", "relative_intensity": null, "raman_active": true, "kinetic_energy": "O 51%, K 26%, Hf 23%"}, {"frequency_cm-1": 238, "symmetry": "B1g", "relative_intensity": null, "raman_active": true, "kinetic_energy": "O 79%, Hf 20%"}, {"frequency_cm-1": 249, "symmetry": "B1u (∥ c)", "relative_intensity": 0, "raman_active": false, "kinetic_energy": "O 74%, K 15%"}, {"frequency_cm-1": 249, "symmetry": "B3u (∥ a)", "relative_intensity": 85, "raman_active": false, "kinetic_energy": "O 79%, K 17%"}, {"frequency_cm-1": 262, "symmetry": "Ag", "relative_intensity": null, "raman_active": true, "kinetic_energy": "O 74%, Hf 17%"}, {"frequency_cm-1": 265, "symmetry": "B3g", "relative_intensity": null, "raman_active": true, "kinetic_energy": "O 87%"}, {"frequency_cm-1": 270, "symmetry": "B2u (∥ b)", "relative_intensity": 11, "raman_active": false, "kinetic_energy": "O 92%"}, {"frequency_cm-1": 275, "symmetry": "Au", "relative_intensity": null, "raman_active": false, "kinetic_energy": "O 47%, Hf 42%"}, {"frequency_cm-1": 280, "symmetry": "B2g", "relative_intensity": null, "raman_active": true, "kinetic_energy": "O 98%"}, {"frequency_cm-1": 280, "symmetry": "B3u (∥ a)", "relative_intensity": 45, "raman_active": false, "kinetic_energy": "O 96%"}, {"frequency_cm-1": 295, "symmetry": "B2g", "relative_intensity": null, "raman_active": true, "kinetic_energy": "O 86%"}, {"frequency_cm-1": 299, "symmetry": "B1g", "relative_intensity": null, "raman_active": true, "kinetic_energy": "O 95%"}, {"frequency_cm-1": 309, "symmetry": "Ag", "relative_intensity": null, "raman_active": true, "kinetic_energy": "O 85%"}, {"frequency_cm-1": 312, "symmetry": "B3g", "relative_intensity": null, "raman_active": true, "kinetic_energy": "O 92%"}, {"frequency_cm-1": 325, "symmetry": "B1u (∥ c)", "relative_intensity": 35, "raman_active": false, "kinetic_energy": "O 89%", "motion": "stretches Hf–O"}, {"frequency_cm-1": 333, "symmetry": "B2u (∥ b)", "relative_intensity": 88, "raman_active": false, "kinetic_energy": "O 88%"}, {"frequency_cm-1": 333, "symmetry": "B2g", "relative_intensity": null, "raman_active": true, "kinetic_energy": "O 96%", "motion": "stretches Hf–O"}, {"frequency_cm-1": 336, "symmetry": "B3g", "relative_intensity": null, "raman_active": true, "kinetic_energy": "O 97%", "motion": "stretches Hf–O"}, {"frequency_cm-1": 344, "symmetry": "B3u (∥ a)", "relative_intensity": 0, "raman_active": false, "kinetic_energy": "O 96%"}, {"frequency_cm-1": 355, "symmetry": "Au", "relative_intensity": null, "raman_active": false, "kinetic_energy": "O 91%", "motion": "stretches Hf–O"}, {"frequency_cm-1": 376, "symmetry": "B2u (∥ b)", "relative_intensity": 25, "raman_active": false, "kinetic_energy": "O 89%", "motion": "stretches Hf–O"}, {"frequency_cm-1": 389, "symmetry": "B1u (∥ c)", "relative_intensity": 64, "raman_active": false, "kinetic_energy": "O 88%"}, {"frequency_cm-1": 396, "symmetry": "B3u (∥ a)", "relative_intensity": 34, "raman_active": false, "kinetic_energy": "O 97%", "motion": "stretches Hf–O"}, {"frequency_cm-1": 406, "symmetry": "B2g", "relative_intensity": null, "raman_active": true, "kinetic_energy": "O 99%", "motion": "stretches Hf–O"}, {"frequency_cm-1": 407, "symmetry": "Au", "relative_intensity": null, "raman_active": false, "kinetic_energy": "O 87%"}, {"frequency_cm-1": 413, "symmetry": "B2u (∥ b)", "relative_intensity": 1, "raman_active": false, "kinetic_energy": "O 98%", "motion": "stretches Hf–O"}, {"frequency_cm-1": 414, "symmetry": "B3g", "relative_intensity": null, "raman_active": true, "kinetic_energy": "O 98%", "motion": "stretches Hf–O"}, {"frequency_cm-1": 419, "symmetry": "Ag", "relative_intensity": null, "raman_active": true, "kinetic_energy": "O 91%"}, {"frequency_cm-1": 421, "symmetry": "B1g", "relative_intensity": null, "raman_active": true, "kinetic_energy": "O 92%"}, {"frequency_cm-1": 429, "symmetry": "B2g", "relative_intensity": null, "raman_active": true, "kinetic_energy": "O 98%", "motion": "stretches Hf–O"}, {"frequency_cm-1": 435, "symmetry": "B3g", "relative_intensity": null, "raman_active": true, "kinetic_energy": "O 97%", "motion": "stretches Hf–O"}, {"frequency_cm-1": 445, "symmetry": "B1u (∥ c)", "relative_intensity": 18, "raman_active": false, "kinetic_energy": "O 92%", "motion": "stretches Hf–O"}, {"frequency_cm-1": 448, "symmetry": "Au", "relative_intensity": null, "raman_active": false, "kinetic_energy": "O 97%"}, {"frequency_cm-1": 448, "symmetry": "B3u (∥ a)", "relative_intensity": 45, "raman_active": false, "kinetic_energy": "O 88%", "motion": "stretches Hf–O"}, {"frequency_cm-1": 452, "symmetry": "Ag", "relative_intensity": null, "raman_active": true, "kinetic_energy": "O 97%", "motion": "stretches Hf–O"}, {"frequency_cm-1": 457, "symmetry": "B1u (∥ c)", "relative_intensity": 55, "raman_active": false, "kinetic_energy": "O 96%", "motion": "stretches Hf–O"}, {"frequency_cm-1": 461, "symmetry": "Au", "relative_intensity": null, "raman_active": false, "kinetic_energy": "O 91%", "motion": "stretches Hf–O"}, {"frequency_cm-1": 465, "symmetry": "B1g", "relative_intensity": null, "raman_active": true, "kinetic_energy": "O 99%", "motion": "stretches Hf–O"}, {"frequency_cm-1": 506, "symmetry": "Ag", "relative_intensity": null, "raman_active": true, "kinetic_energy": "O 100%", "motion": "stretches Hf–O"}, {"frequency_cm-1": 511, "symmetry": "B1g", "relative_intensity": null, "raman_active": true, "kinetic_energy": "O 98%", "motion": "stretches Hf–O"}, {"frequency_cm-1": 513, "symmetry": "B2u (∥ b)", "relative_intensity": 14, "raman_active": false, "kinetic_energy": "O 99%", "motion": "stretches Hf–O"}, {"frequency_cm-1": 518, "symmetry": "B2g", "relative_intensity": null, "raman_active": true, "kinetic_energy": "O 99%", "motion": "stretches Hf–O"}, {"frequency_cm-1": 521, "symmetry": "B3u (∥ a)", "relative_intensity": 0, "raman_active": false, "kinetic_energy": "O 99%", "motion": "stretches Hf–O"}, {"frequency_cm-1": 523, "symmetry": "B3g", "relative_intensity": null, "raman_active": true, "kinetic_energy": "O 99%", "motion": "stretches Hf–O"}, {"frequency_cm-1": 555, "symmetry": "B1g", "relative_intensity": null, "raman_active": true, "kinetic_energy": "O 93%", "motion": "stretches Hf–O"}, {"frequency_cm-1": 560, "symmetry": "Ag", "relative_intensity": null, "raman_active": true, "kinetic_energy": "O 96%", "motion": "stretches Hf–O"}, {"frequency_cm-1": 567, "symmetry": "B1u (∥ c)", "relative_intensity": 27, "raman_active": false, "kinetic_energy": "O 99%", "motion": "stretches Hf–O"}, {"frequency_cm-1": 588, "symmetry": "B2u (∥ b)", "relative_intensity": 100, "raman_active": false, "kinetic_energy": "O 97%", "motion": "stretches Hf–O"}, {"frequency_cm-1": 591, "symmetry": "B2g", "relative_intensity": null, "raman_active": true, "kinetic_energy": "O 97%", "motion": "stretches Hf–O"}, {"frequency_cm-1": 675, "symmetry": "Au", "relative_intensity": null, "raman_active": false, "kinetic_energy": "O 98%", "motion": "stretches Hf–O"}, {"frequency_cm-1": 700, "symmetry": "B3u (∥ a)", "relative_intensity": 33, "raman_active": false, "kinetic_energy": "O 96%", "motion": "stretches Hf–O"}, {"frequency_cm-1": 719, "symmetry": "B3g", "relative_intensity": null, "raman_active": true, "kinetic_energy": "O 99%", "motion": "stretches Hf–O"}, {"frequency_cm-1": 741, "symmetry": "B2u (∥ b)", "relative_intensity": 12, "raman_active": false, "kinetic_energy": "O 99%", "motion": "stretches Hf–O"}, {"frequency_cm-1": 749, "symmetry": "B1u (∥ c)", "relative_intensity": 0, "raman_active": false, "kinetic_energy": "O 99%", "motion": "stretches Hf–O"}, {"frequency_cm-1": 759, "symmetry": "B2g", "relative_intensity": null, "raman_active": true, "kinetic_energy": "O 100%", "motion": "stretches Hf–O"}, {"frequency_cm-1": 772, "symmetry": "B1g", "relative_intensity": null, "raman_active": true, "kinetic_energy": "O 96%", "motion": "stretches Hf–O"}]}, "structure": {"cell": {"a": 5.812, "b": 10.7, "c": 8.692}, "sites": [["K", "8e", 0.0678, 0.1668, 0.0751], ["Hf", "8e", 0.0324, 0.0763, 0.6598], ["O", "4c", 0.25, 0, 0.2456], ["O", "4c", 0.25, 0, 0.8245], ["O", "4d", 0.4932, 0.25, 0.25], ["O", "8e", 0.1276, 0.6066, 0.9493]], "relaxed_in": "r²SCAN", "starting_structure": "a calculated one from the Materials Project"}, "ground_state": {"method": "r²SCAN", "program": "dft", "energy_above_hull_meV_per_atom": 5, "magnetic_order": "none"}, "notes_on_the_results": {"notes": ["The second strongest line, at 333 cm⁻¹, is 88% as strong as the strongest, so a small error could make them change places.", "The Born charges, as means over directions and each element's atoms, are 1.22 for K, 4.81 for Hf and −2.41 for O. A line's dipole needn't follow from the mean Born charges, since their principal values run from −5.08 to −1.20 for O."]}, "run_times": {"this_property": ["r²SCAN DFPT Γ-point phonons, permittivity and Born charges with their ground state (36 atoms, 24 k-points, further k-points of its own for the field's response): 3.0 min on 16 vCPUs (Intel Xeon)."]}}